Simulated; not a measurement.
{"step": "CH3NH* → CH3N* + H*", "face": "C54-TiSi₂(131)", "about": "Part of a network of reactions for the thermal atomic layer deposition of TiSi2 on itself. The slab was cut from the crystal at rev-vdW-DF2's lattice (a = 4.805, b = 8.267, c = 8.541 Å), and is 7.5 Å thick, with its lowest 50% of atoms held and Si and Ti outermost. In rev-vdW-DF2 its surface energy is 10% above that of the lowest face that was tried, (111), at chemical potentials midway between those of the film's equilibria with its two neighbouring solids. In rev-vdW-DF2's tests of this slab with Cl, CO and an adatom, a finer k-mesh than the energies' moved an energy of adsorption by up to 0.01 eV (0.8%), a wider cell (where the site was the same) by 0.008 eV (0.5%), and more held layers by 0.01 eV (0.7%), where the percentages are of those energies' mean size. By rev-vdW-DF2's static energies this ending would take up more Si even at the film's Si-poor limit, so a lone fragment here binds to a face that would probably be partly covered. The film is taken to be this form of the crystal, though it may grow in another, or be amorphous.", "method": "Plane-wave PAW DFT in our DFT code. rev-vdW-DF2 made the structures and vibrations, from starts that learned potentials proposed, and r²SCAN+rVV10, optB88-vdW and RPBE are single points on those structures. optB88-vdW is close kin to rev-vdW-DF2, so their agreement shows little, and RPBE has no dispersion, so it binds large fragments too weakly. A star marks what is adsorbed. Each fragment is alone in its cell on a clean face, where a film that grows is crowded and rough. Energies are electronic, with no zero-point energy unless they say so. The slab is Ti24Si48, with its lowest 36 atoms held, in a cell of 1.11 nm² by 25 Å, with a dipole correction. Its k-mesh is 2×2 shifted for structures and 3×3 shifted for energies, which are extrapolated from a Gaussian smearing of 0.2 eV. Each energy had a search for lower electronic states. rev-vdW-DF2's also tested for a magnet, and the other methods have spin only where it found one. Wavenumbers are with the slab held still, so by the reduced mass the stretch of a bond to one of its atoms is too low, by up to about half where that atom is much the lighter. Reactants and products are each at their lowest found, and apart, from runs that aren't among those timed here. Atoms count as bonded within 1.22 times the sum of their covalent radii plus 0.1 Å, and hollows of different stacking aren't told apart.", "search": "The learned potential PET-MAD began 18 scans and 40 guesses with the bonds half made, and refined the lowest, which it also tried at 24 other places. Another learned potential climbed from 32 copies of the lowest tops. DFT tried 3 of the lowest paths, and a lower one may exist. Moves between sites and conformers are taken to be faster than the step. One calculator jumped between all these structures, which is the likely cause of any warning on its trajectory's energy.", "known_errors": ["Against 15 barriers of small molecules on Ru, Rh, Ir and NiAl, derived from measurements (three are those of functionals that match molecular beams, one of them RPBE), the mean absolute error was 0.41 eV (46% of the mean size) in rev-vdW-DF2, 0.50 (55%) in r²SCAN+rVV10, 0.35 (39%) in optB88-vdW and 0.16 (18%) in RPBE. On average rev-vdW-DF2 put the 7 from the gas 0.56 eV (77%) too low, the 5 splittings on the surface 0.29 eV (31%) too low and the 3 recombinations 0.28 eV (22%) too high. In rev-vdW-DF2, 29 differences between them of over 0.2 eV (0.87 on average) were 58% off, and 86% had the right sign. So rev-vdW-DF2 missed our pass mark (0.2 eV and 25%, with differences under 50% off and 85% right in sign). RPBE met it. Trends between faces are barely tested. No measured case had a halogen, a precursor or a large ligand, or was on Mo or a silicide.", "A random 162 steps were searched again on PET-MAD alone, about three times as hard and from another seed. In rev-vdW-DF2 its top was over 0.1 eV lower (about 14% of a typical barrier) in 24, and that much higher in 11. Only 10 of the lower ones were converged saddles that lead to the products, and those were at most 0.5 eV lower.", "As a test of the program alone, VASP made r²SCAN+rVV10 single points on the same structures for 1099 steps of smaller fragments without spin. Its barriers differed from our DFT code's by a mean 0.004 eV (0.6% of their mean size), and by at most 0.03."], "outcome": "The top is a saddle that was converged on DFT's forces, with a negative curvature along its mode. DFT relaxations from its two sides gave the structures before and after it. Those could stop at 0.05 eV/Å, so either may be a shelf and no true minimum.", "top_above_the_reactants_eV": {"rev-vdW-DF2": 1.02, "r²SCAN+rVV10": 1.07, "optB88-vdW": 1.08, "RPBE": 1.18, "range": "0.16 eV, 15% of their mean size (0.06 eV without RPBE)"}, "reaction_energy_eV": {"rev-vdW-DF2": -0.41, "r²SCAN+rVV10": -0.41, "optB88-vdW": -0.42, "RPBE": -0.27, "range": "0.15 eV, 40% of their mean size (0.01 eV without RPBE)", "signs": "agree"}, "rates": {"about": "By transition-state theory, at kT/h over the highest in free energy of the top and the two sides, with no tunnelling, diffusion or count of equivalent paths. Where two fragments meet, a constant is per site, and is to be multiplied by both coverages. The adsorbate's atoms vibrate harmonically on a rigid slab, with imaginary modes and those under 50 cm⁻¹ raised to that, which understates the entropy of what is loosely bound.", "°C": [200, 300, 400], "forward": {"rev-vdW-DF2_zero_point_change_to_the_top_eV": -0.19, "rev-vdW-DF2_prefactor_over_the_top_at_300_°C_per_s": "8.7e+12", "log10_rate_constant_per_s": {"rev-vdW-DF2": [4.0, 5.6, 6.8], "r²SCAN+rVV10": [3.5, 5.2, 6.4], "optB88-vdW": [3.4, 5.1, 6.3], "RPBE": [2.3, 4.2, 5.6], "range": [1.7, 1.4, 1.2], "range_without_RPBE": [0.6, 0.5, 0.5]}}, "backward": {"rev-vdW-DF2_zero_point_change_to_the_top_eV": -0.03, "rev-vdW-DF2_prefactor_over_the_top_at_300_°C_per_s": "7.2e+12", "log10_rate_constant_per_s": {"rev-vdW-DF2": [-2.1, 0.5, 2.4], "r²SCAN+rVV10": [-2.6, 0.1, 2.1], "optB88-vdW": [-2.9, -0.1, 1.9], "RPBE": [-2.4, 0.3, 2.2], "range": [0.8, 0.6, 0.5], "range_without_RPBE": [0.8, 0.6, 0.5]}}}, "in_rev-vdW-DF2": {"apart": {"CH3NH*": "N to 1 Si and 1 Ti", "CH3N*": "N to 1 Si and 2 Ti", "H*": "H to 2 Ti"}, "along_the_path": {"before": {"eV_against_the_top_on_the_structures_mesh": -0.47, "parting_N5–H6_Å": 1.04, "bonded": "N to 1 Si and 1 Ti"}, "top": {"eV_against_the_top_on_the_structures_mesh": 0.0, "parting_N5–H6_Å": 1.36, "bonded": "N to 1 Si and 2 Ti; H to 2 Ti"}, "after": {"eV_against_the_top_on_the_structures_mesh": -1.12, "parting_N5–H6_Å": 2.67, "bonded": "N to 1 Si and 2 Ti; H to 1 Si and 1 Ti"}}, "at_the_top": {"bonds_to_the_slab_Å": {"N5–Si(s)": [1.79], "N5–Ti(s)": [2.2, 2.3], "H6–Ti(s)": [1.92, 2.0]}, "own_bonds_Å": {"C1–H2": 1.1, "C1–H3": 1.1, "C1–H4": 1.1, "C1–N5": 1.47}, "bader_charge_e": -1.2, "bader_charges_e": {"C1": 0.33, "H2": 0.01, "H3": 0.02, "H4": 0.01, "N5": -1.55, "H6": -0.03}, "work_function_eV": {"clean": 4.38, "with_it": 4.05}, "d_band_centre_of_the_bonded_atoms_when_clean_eV": 1.09, "largest_move_of_a_slab_atom_Å": 0.17, "wavenumbers_cm-1": "1191i 108 148 151 266 326 484 948 1058 1091 1106 1234 1399 1427 1443 2911 2977 2984", "structure_Å": "C1 0.00 0.00 2.44; H2 -0.99 -0.32 2.82; H3 0.72 -0.81 2.64; H4 0.32 0.90 2.99; N5 -0.09 0.27 1.00; H6 -1.37 0.05 0.60; Ti(s) -0.40 -1.17 -0.64; Ti(s) -1.35 1.84 -0.10; Si(s) 1.21 0.80 -0.10"}}, "run_times": ["a search for a fragment's poses with the learned potential PET-MAD (78 atoms): 265 s on 16 vCPUs (Intel Xeon).", "a search for a step's saddles with the learned potential PET-MAD (78 atoms): 870 s on 16 vCPUs (Intel Xeon).", "rev-vdW-DF2 search for a saddle and its ends in our DFT code, with the learned potential PET-MAD choosing the steps (78 atoms): 4,901 s on 16 vCPUs (Intel Xeon).", "rev-vdW-DF2 relaxation of a slab in our DFT code (72 atoms): 31 s on 16 vCPUs (AMD EPYC).", "rev-vdW-DF2 single point on a slab in our DFT code, with a search for lower electronic states, 3 runs (72 to 78 atoms): 14 to 344 s each on 16 vCPUs (AMD EPYC, Intel Xeon).", "r²SCAN+rVV10 single point on a slab in our DFT code, with a search for lower electronic states, 2 runs (72 to 78 atoms): 104 to 199 s each on 16 vCPUs (AMD EPYC, Intel Xeon).", "optB88-vdW single point on a slab in our DFT code, with a search for lower electronic states, 2 runs (72 to 78 atoms): 31 to 72 s each on 16 vCPUs (AMD EPYC, Intel Xeon).", "RPBE single point on a slab in our DFT code, with a search for lower electronic states, 2 runs (72 to 78 atoms): 40 to 101 s each on 16 vCPUs (Intel Xeon).", "searches for saddles and their ends with a learned potential, and not DFT (78 atoms): 30 s on one shared H100.", "rev-vdW-DF2 force constants of an adsorbate by finite differences in our DFT code (78 atoms): 370 s on 16 vCPUs (AMD EPYC)."]}